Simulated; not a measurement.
{"formula": "C18H18INOS", "space_group": "P-1", "property": "Bader charges", "method": {"name": "r²SCAN+rVV10, with Bader's analysis of the density", "program": "our DFT code", "known_error": "In our tests on over 100 crystals, our DFT code's and VASP's mean charges of an element differed by 0.01 e in the median, and by about 0.3 e at most, in perchlorates, where our DFT code's match a calculation with all the electrons."}, "notes": ["Sites are numbered by element in the order of the structure's list, and are given only where an element's atoms differ by 0.05 e or more.", "A Bader charge is not an oxidation state: in a salt it's usually smaller, and in an alloy it also counts how the atoms share the space.", "Our own script averages the atoms' charges, and gives any maximum of the density on a bond between two like atoms of a non-metal or metalloid to those atoms.", "The values leave out spin–orbit coupling.", "The remaining notes are on the crystal's structure and ground state.", "With spin–orbit coupling a gap in r²SCAN+rVV10 is usually too narrow, so it needn't be nearer the real one than the gap without."], "caution": "The crystal's structure or ground state is in some doubt; see the notes after the results.", "values": {"mean_charges_e": {"C": 0.09, "H": 0.07, "O": -1.16, "N": -1.3, "S": 0.35, "I": -0.72}, "charges_of_unlike_sites_e": {"C1": -0.2, "C2": -0.01, "C3": 0.4, "C4": -0.02, "C5": 0.01, "C6": -0.01, "C7": -0.03, "C8": 0.33, "C9": 0.3, "C10": 0.02, "C11": -0.03, "C12": 0.01, "C13": -0.05, "C14": 0.42, "C15": -0.04, "C16": -0.03, "C17": 0.54, "C18": -0.02, "H1": 0.02, "H2": 0.11, "H3": 0.06, "H4": 0.02, "H5": 0.09, "H6": 0.04, "H7": 0.09, "H8": 0.09, "H9": 0.08, "H10": 0.06, "H11": 0.09, "H12": 0.06, "H13": 0.06, "H14": 0.09, "H15": 0.07, "H16": 0.08, "H17": 0.1, "H18": 0.05}, "mean_basin_volumes_Å3": {"C": 10.1, "H": 6.3, "O": 14.5, "N": 10.8, "S": 24.8, "I": 55.8}}, "structure": {"cell": {"a": 7.415, "b": 10.153, "c": 11.273, "alpha": 98.05, "beta": 98.4, "gamma": 90.6}, "sites": [["C", "2i", 0.013, 0.3913, 0.3105], ["C", "2i", 0.023, 0.8486, 0.7045], ["C", "2i", 0.0552, 0.7314, 0.7542], ["C", "2i", 0.0769, 0.1611, 0.4106], ["C", "2i", 0.116, 0.3999, 0.4246], ["C", "2i", 0.1137, 0.8638, 0.0552], ["C", "2i", 0.1462, 0.2834, 0.4748], ["C", "2i", 0.165, 0.5903, 0.8889], ["C", "2i", 0.23, 0.8312, 0.9553], ["C", "2i", 0.2591, 0.5548, 0.9974], ["C", "2i", 0.2678, 0.4282, 0.0245], ["C", "2i", 0.3599, 0.3925, 0.1358], ["C", "2i", 0.3722, 0.2578, 0.1518], ["C", "2i", 0.3838, 0.8428, 0.5143], ["C", "2i", 0.4379, 0.4888, 0.2328], ["C", "2i", 0.4578, 0.2189, 0.2584], ["C", "2i", 0.4667, 0.6832, 0.6468], ["C", "2i", 0.4775, 0.5482, 0.661], ["H", "2i", -0.0254, 0.8865, 0.0194], ["H", "2i", 0.0779, 0.9442, 0.7517], ["H", "2i", 0.102, 0.0716, 0.452], ["H", "2i", 0.1072, 0.7819, 0.1079], ["H", "2i", 0.1699, 0.4955, 0.472], ["H", "2i", 0.1751, 0.9499, 0.1175], ["H", "2i", 0.2244, 0.2857, 0.5644], ["H", "2i", 0.2033, 0.3466, 0.9584], ["H", "2i", 0.243, 0.9147, 0.9056], ["H", "2i", 0.317, 0.1824, 0.0768], ["H", "2i", 0.3303, 0.6355, 0.0607], ["H", "2i", 0.3149, 0.9069, 0.5786], ["H", "2i", 0.3132, 0.8396, 0.4223], ["H", "2i", 0.3679, 0.8081, 0.9933], ["H", "2i", 0.4231, 0.4733, 0.586], ["H", "2i", 0.4327, 0.5941, 0.2256], ["H", "2i", 0.4678, 0.114, 0.2664], ["H", "2i", 0.476, 0.1206, 0.4812], ["O", "2i", 0.3827, 0.7079, 0.5385], ["N", "2i", 0.1532, 0.7171, 0.8661], ["S", "2i", 0.0528, 0.4794, 0.7702], ["I", "2i", 0.363, 0.1546, 0.7834]], "relaxed_in": "r²SCAN+rVV10", "starting_structure": "a measured one from the Crystallography Open Database"}, "ground_state": {"method": "r²SCAN+rVV10", "program": "our DFT code", "energy_above_hull_meV_per_atom": 177, "magnetic_order": "none"}, "notes_on_the_results": {"notes": ["The basins leave out 4% of the cell, where the density is under 0.001 electrons per bohr³.", "The remaining notes are on the crystal's structure and ground state.", "Its volume ends 6% smaller than in the measured structure from which it began. The calculation leaves out thermal and zero-point expansion.", "In our tests on crystals of molecules, so narrow a gap in r²SCAN+rVV10 was typically 25 to 40% narrower than HSE06's, which may itself be too narrow."]}, "run_times": {"this_property": ["Our DFT code, r²SCAN+rVV10 single point with Bader charges (80 atoms, 54 k-points): 67 s on 16 vCPUs (Intel Xeon)."]}}